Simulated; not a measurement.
{"formula": "LaNiPdAl", "space_group": "P-3m1", "property": "electric field gradients and quadrupole couplings", "method": {"name": "r²SCAN", "program": "our DFT code", "known_error": "In our tests on 74 crystals, 83 quadrupole couplings of various elements lay typically 10% from the measured ones, and within 25% four times in five, though small ones can be far off."}, "notes": ["The gradients are for atoms at rest. Vzz is the tensor's principal value of largest size. A coupling is the size of eQVzz/h, for the isotope's tabulated quadrupole moment Q (Stone, IAEA, INDC(NDS)-0833, 2021). A site's number counts its element's sites in the structure's order.", "The gradient at Pd is what is left of large parts that cancel. In our repeats of gradients over 0.3 × 10²¹ V/m² that passed our other checks, our DFT code's and VASP's sizes differed by over a quarter at 3 of 36 sites of Pd and 12 of 55 of Pt.", "The gradient at Ni is less sure than the known error says. In our repeats of gradients over 0.3 × 10²¹ V/m² that passed our other checks, our DFT code's and VASP's sizes differed by over a quarter at 17 of 48 sites of Ni and 12 of 44 of Ir, against 4% of all others."], "caution": "Some of these results are doubtful; see the notes after them.", "values": {"sites": {"La": {"Vzz_1e21_V_per_m2": -9.12, "asymmetry": 0.0, "isotope": "139La", "quadrupole_coupling_size_MHz": 45.4, "highest_NQR_line_MHz": 9.74}, "Ni": {"Vzz_1e21_V_per_m2": 6.91, "asymmetry": 0.0, "isotope": "61Ni", "quadrupole_coupling_size_MHz": 27.1, "highest_NQR_line_MHz": 13.5}, "Pd": {"Vzz_1e21_V_per_m2": 6.31, "asymmetry": 0.0, "isotope": "105Pd", "quadrupole_coupling_size_MHz": 101, "highest_NQR_line_MHz": 30.2}, "Al1": {"Vzz_1e21_V_per_m2": 3.9, "asymmetry": 0.0, "Vzz_axis": "along c", "isotope": "27Al", "quadrupole_coupling_size_MHz": 13.8, "highest_NQR_line_MHz": 4.14}, "Al2": {"Vzz_1e21_V_per_m2": 3.06, "asymmetry": 0.0, "Vzz_axis": "along c", "isotope": "27Al", "quadrupole_coupling_size_MHz": 10.9, "highest_NQR_line_MHz": 3.26}}}, "structure": {"cell": {"a": 4.297, "c": 9.858}, "sites": [["La", "2d", "1/3", "2/3", 0.2372], ["Ni", "2d", "1/3", "2/3", 0.9596], ["Pd", "2d", "1/3", "2/3", 0.5662], ["Al", "1a", 0, 0, 0], ["Al", "1b", 0, 0, 0.5]], "relaxed_in": "r²SCAN", "starting_structure": "a calculated one from the Open Quantum Materials Database"}, "ground_state": {"method": "r²SCAN", "program": "our DFT code", "energy_above_hull_meV_per_atom": 71, "magnetic_order": "none"}, "notes_on_the_results": {"notes": ["By Löwdin's projections, Al1's p orbital along the axis of Vzz holds 0.72 electrons, and the two across it 0.91 each on average; Al2's p orbital along the axis of Vzz holds 0.67 electrons, and the two across it 0.78 each on average. These counts move charge from anions to cations, so they compare only between sites with like neighbours, and to about 0.03 electron. In our tests an imbalance of under 0.2 electron followed the gradient poorly.", "At La, Ni and Pd, a coarser mesh of k-points may change the gradient by up to a quarter, or by 0.04 × 10²¹ V/m² where it is small."]}, "run_times": {"this_property": ["Our DFT code, r²SCAN single point with electric field gradients, 2 runs (8 atoms): 11 s (1,575 k-points) and 17 s (3,087 k-points) on 16 vCPUs (AMD EPYC).", "Our DFT code, r²SCAN single point (8 atoms, 576 k-points): 20 s on 4 vCPUs (AMD EPYC).", "Together these used 8.8 vCPU-minutes."]}}